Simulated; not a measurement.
{"formula": "Cs2PaF7", "space_group": "C2/c", "property": "spin–orbit splittings at the band edges", "method": {"name": "r²SCAN with spin–orbit coupling", "program": "dft", "known_error": "In our tests on 11 semiconductors with no atom heavier than tellurium, r²SCAN's split-off energies were typically 5% under the measured ones (in Carrier and Wei, arXiv:cond-mat/0403409), while its gaps are usually too narrow, and its spin splittings have had only one test against measurement (Sakano et al., arXiv:1205.3005)."}, "notes": ["The bands, and so the gap, were made self-consistent with spin–orbit coupling, with no atom moved.", "The crystal has an inversion, which with time reversal keeps every level twofold, so no band's spins are split.", "Coordinates of k are in the reciprocal axes of the conventional cell.", "The remaining notes are on the crystal's structure and ground state.", "Few compounds of Pa have been made, so a missing competing phase is likelier than usual.", "Where empty 5f levels set the gap, that in r²SCAN can be far narrower than a hybrid functional's, and we haven't tested it against measurement.", "With spin–orbit coupling a gap in r²SCAN is usually too narrow, so it needn't be nearer the real one than the gap without."], "values": {"r²SCAN_gap_without_the_coupling_eV": 4.61, "r²SCAN_gap_with_the_coupling_eV": 4.34, "valence_top_at": "Γ", "conduction_bottom_at": "near k = (0.04, 0.29, 0)", "valence_spin_splitting_meV": 0, "valence_spin_splitting_coefficient_α_eV_Å": 0, "conduction_spin_splitting_meV": 0, "conduction_spin_splitting_coefficient_α_eV_Å": 0}, "structure": {"cell": {"a": 14.459, "b": 7.305, "c": 8.3, "beta": 122.63}, "sites": [["Cs", "8f", 0.1703, 0.0122, 0.1197], ["Pa", "4e", 0, 0.4693, 0.25], ["F", "4e", 0, 0.1653, 0.25], ["F", "8f", 0.0688, 0.3778, 0.0752], ["F", "8f", 0.1052, 0.3002, 0.7882], ["F", "8f", 0.1626, 0.38, 0.4725]], "relaxed_in": "r²SCAN", "starting_structure": "a measured one from the Crystallography Open Database"}, "ground_state": {"method": "r²SCAN", "program": "dft", "energy_above_hull_meV_per_atom": 0, "magnetic_order": "none"}, "notes_on_the_results": {"notes": ["Without the coupling, neither edge is a threefold level that lies clear of the other bands, so no split-off energy is given."]}, "run_times": {"this_property": ["r²SCAN+SOC single point with band energies (20 atoms, 30 k-points, with a search for the band edges over many further k-points): 6.0 min on 16 vCPUs (AMD EPYC)."]}}